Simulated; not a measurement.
{"formula": "CaRh2PdB", "space_group": "P4/mmm", "property": "electric field gradients and quadrupole couplings", "method": {"name": "r²SCAN", "program": "our DFT code", "known_error": "In our tests on 74 crystals, none a known magnet or with a U, 83 quadrupole couplings lay typically 10% from the measured ones, but small ones can be far off, and in four salts with nearly degenerate d orbitals Fe's Mössbauer splittings were mostly 1.6 to 3 times too large."}, "notes": ["The gradients are for atoms at rest. Vzz is the tensor's principal value of largest size. A coupling is the size of eQVzz/h, for the isotope's tabulated quadrupole moment Q (Stone, IAEA, INDC(NDS)-0833, 2021).", "The gradient at Pd is what is left of large parts that cancel. In our repeats of gradients over 0.3 × 10²¹ V/m² that passed our other checks, our DFT code's and VASP's sizes differed by over a quarter at 3 of 36 sites of Pd and 12 of 55 of Pt.", "The gradients are those of the magnetic state, whose order, uneven filling of the orbitals or slight distortion can give a site a gradient or an asymmetry that the structure's symmetry forbids. Where it makes a site's atoms differ, the largest is given. An NQR line leaves out the hyperfine field of that order, which would split it."], "caution": "Some of these results are doubtful; see the notes after them.", "values": {"sites": {"Ca": {"Vzz_1e21_V_per_m2": -0.33, "asymmetry": 0.0, "isotope": "43Ca", "quadrupole_coupling_size_MHz": 0.329, "highest_NQR_line_MHz": 0.07}, "Rh": {"Vzz_1e21_V_per_m2": -5.27, "asymmetry": 0.36}, "Pd": {"Vzz_1e21_V_per_m2": -6.58, "asymmetry": 0.0, "isotope": "105Pd", "quadrupole_coupling_size_MHz": 105, "highest_NQR_line_MHz": 31.5}, "B": {"Vzz_1e21_V_per_m2": 0.4, "asymmetry": 0.0, "Vzz_axis": "along c (towards a neighbouring Pd)", "isotope": "11B", "quadrupole_coupling_size_MHz": 0.394, "highest_NQR_line_MHz": 0.197}}}, "structure": {"cell": {"a": 4.177, "c": 4.245}, "sites": [["Ca", "1a", 0, 0, 0], ["Rh", "2e", 0, 0.5, 0.5], ["Pd", "1c", 0.5, 0.5, 0], ["B", "1d", 0.5, 0.5, 0.5]], "relaxed_in": "r²SCAN", "starting_structure": "a calculated one from the Alexandria database"}, "ground_state": {"method": "r²SCAN", "program": "our DFT code", "energy_above_hull_meV_per_atom": 98, "magnetic_order": "ferromagnetic", "kind_of_order_is_decided_in_this_method": false}, "notes_on_the_results": {"notes": ["By Löwdin's projections, B's p orbital along the axis of Vzz holds 0.85 electrons, and the two across it 0.86 each on average. These counts move charge from anions to cations, so they compare only between sites with like neighbours, and to about 0.03 electron. In our tests an imbalance of under 0.2 electron followed the gradient poorly.", "At Ca, Rh and Pd, a coarser mesh of k-points may change the gradient by up to a quarter, or by 0.04 × 10²¹ V/m² where it is small.", "The remaining notes are on the crystal's structure and ground state.", "The magnetic order is undecided, since the lowest states are too close to rank with confidence. DFT often gives a metal weak moments that the real one lacks, so this one's may not be real."]}, "run_times": {"this_property": ["Our DFT code, r²SCAN single point with electric field gradients (5 atoms, 5,096 k-points, spin-polarised): 30 s on 16 vCPUs (AMD EPYC).", "Our DFT code, r²SCAN single point with electric field gradients (5 atoms, 2,420 k-points, spin-polarised): 38 s on 4 vCPUs (AMD EPYC).", "Our DFT code, r²SCAN single point (5 atoms, 1,152 k-points, spin-polarised): 30 s on 4 vCPUs (AMD EPYC).", "Together these used 13 vCPU-minutes."]}}